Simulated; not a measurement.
{"formula": "Li2Ba4Cd3P6", "space_group": "Cmcm", "property": "orbital make-up of the electronic states", "method": {"name": "r²SCAN+rVV10, with Löwdin's projections of the states", "program": "our DFT code", "known_error": "In our tests on 61 crystals, our DFT code and VASP agreed within 0.05 eV on a centre and 1 point on a share nine times in ten, but another choice of orbitals often changes a share by 10 to 60% of itself, and typically moves a centre by 0.1 eV, or by 0.3 for an early metal's d and 0.7 for a metal's p."}, "notes": ["Our DFT code projects the states on free atoms' orbitals, made orthogonal by Löwdin's method, and our own script averages over energy, so counts and shares are approximate.", "A shell's centre is the mean energy of the middle 80% of its filled states, over all its element's atoms, and its marks are the means around their 10% and 90% points. Its count includes its share of the bonds, so a formally empty shell has one too.", "In our tests against measurement (in arXiv:1505.05245 and arXiv:2007.11150), r²SCAN put the d states of Zn and Cd 1.6 to 3.2 eV too high.", "Energies are from the valence-band top, and states are counted down to −17 eV. A shell may have gaps between its marks, so its centre is a mean and needn't be a level. Weight in a distant band can pull a mark far out, and the centre too.", "The shares of the highest filled and the lowest empty state are means over any states that are degenerate with them. Those within 0.3 eV can differ, since a flatter band nearby can outweigh that state.", "The rest of the states lies in shells that aren't named, such as most elements' outer s, or in no orbital, as between the atoms. Most metals' empty p shells aren't projected on, so their neighbours' counts and shares take in part of that weight.", "The empty d shell of Ba is projected on for the shares, and not for the counts.", "The d shell of Ba is wide enough to take in part of the neighbours' states, so its weight in the filled states can be too high.", "These states are calculated without spin–orbit coupling, which would split Ba 5p."], "caution": "The crystal's structure or ground state is in some doubt; see the notes after the results.", "values": {"filled_shells": {"Ba 5p": {"electrons_per_atom": 6.0, "centre_eV": -13.23, "lower_mark_eV": -13.7, "upper_mark_eV": -12.1}, "Cd 4d": {"electrons_per_atom": 10.0, "centre_eV": -8.84, "lower_mark_eV": -9.5, "upper_mark_eV": -8.2}, "P 3p": {"electrons_per_atom": 4.7, "centre_eV": -2.11, "lower_mark_eV": -4.9, "upper_mark_eV": -0.8}}, "shares_within_0.3_eV_of_the_valence_band_top_percent": {"P 3p": 78, "Ba 5d": 17, "Cd 4d": 1, "the rest": 4}, "shares_within_0.3_eV_of_the_conduction_band_bottom_percent": {"Ba 5d": 58, "P 3p": 16, "the rest": 26}, "shares_of_the_highest_filled_state_percent": {"P 3p": 84, "Ba 5d": 11, "Cd 4d": 1, "the rest": 3}, "shares_of_the_lowest_empty_state_percent": {"Ba 5d": 77, "P 3p": 5, "the rest": 18}}, "structure": {"cell": {"a": 4.475, "b": 19.804, "c": 16.812}, "sites": [["Li", "4c", 0, 0.0639, 0.25], ["Li", "4c", 0, 0.3514, 0.25], ["Ba", "8f", 0, 0.3282, 0.5683], ["Ba", "8f", 0, 0.4845, 0.1221], ["Cd", "4c", 0, 0.2047, 0.25], ["Cd", "8f", 0, 0.15, 0.6256], ["P", "4c", 0, 0.6214, 0.25], ["P", "4c", 0, 0.9309, 0.25], ["P", "8f", 0, 0.0563, 0.0107], ["P", "8f", 0, 0.2814, 0.1188]], "relaxed_in": "r²SCAN+rVV10", "starting_structure": "a calculated one from the Materials Project"}, "ground_state": {"method": "r²SCAN+rVV10", "program": "our DFT code", "energy_above_hull_meV_per_atom": 0, "magnetic_order": "none"}, "notes_on_the_results": {"notes": ["The highest energy at which Ba 5p holds most of the states is −12.76 eV, and the next band begins 1.45 eV above that.", "The remaining notes are on the crystal's structure and ground state.", "At its size, the gap in r²SCAN+rVV10 is typically 20 to 40% too narrow, by our tests, and can be under half the real one."]}, "run_times": {"this_property": ["Our DFT code, r²SCAN+rVV10 single point with density of states, 2 runs (30 atoms, 147 k-points, 676-point k-mesh for the density of states): 3.0 to 3.3 min each on 16 vCPUs (AMD EPYC).", "Of these, the runs added for the analysis of the shells (methods run: r²SCAN+rVV10) used 52 vCPU-minutes.", "Of these, the runs added for the analysis of the band edges (methods run: r²SCAN+rVV10) used 47 vCPU-minutes.", "A calculation may also rest on runs that weren't added for it."]}}